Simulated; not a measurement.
{"formula": "AgBiCl4", "space_group": "C2/c", "property": "electric field gradients and quadrupole couplings", "method": {"name": "r²SCAN+rVV10", "program": "dft", "known_error": "In our tests on 74 crystals, 83 quadrupole couplings of various elements lay typically 10% from the measured ones, and within 25% four times in five, though small ones can be far off."}, "notes": ["The gradients are for atoms at rest. Vzz is the tensor's principal value of largest size. A coupling is the size of eQVzz/h, for the isotope's tabulated quadrupole moment Q (Stone, IAEA, INDC(NDS)-0833, 2021, and for Bi arXiv:2503.19488). A site's number counts its element's sites in the structure's order. The gradients are calculated with harder PAW data than usual, which can change the gradients at elements other than Bi by about a tenth.", "Spin–orbit coupling is left out, which can move the gradients at and beside Bi. In our tests it moved some heavy elements' by next to nothing, and Bi's in Bi₂Se₃ by over half.", "The remaining notes are on the crystal's structure and ground state.", "r²SCAN+rVV10 puts Cu's and Ag's filled d levels too high, so such a compound's gap is typically 1 to 2 eV too narrow, and can close.", "With spin–orbit coupling a gap in r²SCAN+rVV10 is usually too narrow, so it needn't be nearer the real one than the gap without."], "caution": "Some of these results are doubtful; see the notes after them.", "values": {"sites": {"Ag": {"Vzz_1e21_V_per_m2": -3.12, "asymmetry": 0.49}, "Bi": {"Vzz_1e21_V_per_m2": -6.64, "asymmetry": 0.9, "Vzz_axis": "along b", "isotope": "209Bi", "quadrupole_coupling_size_MHz": 67.8, "highest_NQR_line_MHz": 10.5}, "Cl1": {"Vzz_1e21_V_per_m2": 8.75, "asymmetry": 0.17, "isotope": "35Cl", "quadrupole_coupling_size_MHz": 17.3, "highest_NQR_line_MHz": 8.68}, "Cl2": {"Vzz_1e21_V_per_m2": -10.5, "asymmetry": 0.06, "isotope": "35Cl", "quadrupole_coupling_size_MHz": 20.8, "highest_NQR_line_MHz": 10.4}}}, "structure": {"cell": {"a": 7.559, "b": 16.102, "c": 6.72, "beta": 123.91}, "sites": [["Ag", "4e", 0, 0.0591, 0.25], ["Bi", "4e", 0, 0.8196, 0.25], ["Cl", "8f", 0.2398, 0.0666, 0.734], ["Cl", "8f", 0.2428, 0.1872, 0.2385]], "relaxed_in": "r²SCAN+rVV10", "starting_structure": "a calculated one from the Alexandria database"}, "ground_state": {"method": "r²SCAN+rVV10", "program": "dft", "energy_above_hull_meV_per_atom": 32, "magnetic_order": "none"}, "notes_on_the_results": {"notes": ["By Löwdin's projections, Bi's p orbital along the axis of Vzz holds 0.63 electrons, and the two across it 0.61 each on average. These counts move charge from anions to cations, so they compare only between sites with like neighbours, and to about 0.03 electron. In our tests an imbalance of under 0.2 electron followed the gradient poorly.", "Where the asymmetry is near 1, Vzz's sign and axis say little."]}, "run_times": {"this_property": ["r²SCAN+rVV10 single point with electric field gradients (12 atoms, 120 k-points, 800 eV cutoff): 31 s on 16 vCPUs (Intel Xeon).", "r²SCAN+rVV10 single point (12 atoms, 120 k-points): 12 s on 16 vCPUs (Intel Xeon).", "Together these used 11 vCPU-minutes."]}}